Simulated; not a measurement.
{"formula": "Ba12Ag6Au", "space_group": "R-3", "property": "electric field gradients and quadrupole couplings", "method": {"name": "r²SCAN", "program": "dft", "known_error": "In our tests on 74 crystals, 83 quadrupole couplings of various elements lay typically 10% from the measured ones, and within 25% four times in five, though small ones can be far off."}, "notes": ["The gradients are for atoms at rest. Vzz is the tensor's principal value of largest size. A coupling is the size of eQVzz/h, for the isotope's tabulated quadrupole moment Q (Stone, IAEA, INDC(NDS)-0833, 2021). A site's number counts its element's sites in the structure's order. The gradients are calculated with harder PAW data than usual, which can change the gradients at elements other than Au by about a tenth.", "Spin–orbit coupling is left out, which can move the gradients at and beside Au. In our tests it moved some heavy elements' by next to nothing, and Bi's in Bi₂Se₃ by over half."], "caution": "Some of these results are doubtful; see the notes after them.", "structure": {"cell": {"a": 14.922, "c": 13.869}, "sites": [["Ba", "18f", 0.0265, 0.2125, 0.3909], ["Ba", "18f", 0.0366, 0.2011, 0.881], ["Ag", "18f", 0.0444, 0.2661, 0.6446], ["Au", "3a", 0, 0, 0]], "relaxed_in": "r²SCAN", "starting_structure": "a calculated one from the Alexandria database"}, "values": {"sites": {"Ba1": {"Vzz_1e21_V_per_m2": -3.96, "asymmetry": 0.86, "isotope": "137Ba", "quadrupole_coupling_size_MHz": 22.6, "highest_NQR_line_MHz": 12.6}, "Ba2": {"Vzz_1e21_V_per_m2": 3.74, "asymmetry": 0.63, "isotope": "137Ba", "quadrupole_coupling_size_MHz": 21.3, "highest_NQR_line_MHz": 11.4}, "Ag": {"Vzz_1e21_V_per_m2": -5.36, "asymmetry": 0.25}}}, "ground_state": {"method": "r²SCAN", "program": "dft", "energy_above_hull_meV_per_atom": 65, "magnetic_order": "none"}, "notes_on_the_results": {"notes": ["By Löwdin's projections, Au's d orbitals hold 9.67 electrons, and dxy + dx²−y² − (dxz + dyz)/2 − dz² is −0.02, with z along the axis of Vzz. These counts move charge from anions to cations, so they compare only between sites with like neighbours, and to about 0.03 electron. A positive imbalance makes Vzz more positive, but uneven p orbitals, which aren't counted, often outweigh it.", "At Ba1, Ba2 and Ag, a coarser mesh of k-points may change the gradient by up to a quarter, or by 0.04 × 10²¹ V/m² where it is small.", "Where the asymmetry is near 1, Vzz's sign and axis say little."]}, "run_times": {"this_property": ["r²SCAN single point with electric field gradients, 2 runs (19 atoms, 800 eV cutoff): 2.2 min (5×5×5 k-mesh) and 4.3 min (250 k-points) on 16 vCPUs (Intel Xeon).", "r²SCAN single point (19 atoms, 5×5×5 k-mesh): 49 s on 16 vCPUs (Intel Xeon).", "Together these used 2.0 vCPU-hours."]}}